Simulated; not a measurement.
{"formula": "Tl2OsBr4F2", "space_group": "C2/m", "property": "effective masses", "method": {"name": "r²SCAN+rVV10 without spin–orbit coupling or phonons, as the bare bands' conductivity masses, averaged over each edge's carriers at 300 K", "program": "The DFT code and BoltzTraP2 26.3.1"}, "notes": ["A carrier's mass is the harmonic mean over directions.", "The distance to the next band is the least at one k-point, among the states within 0.1 eV of the edge.", "Spin–orbit coupling on its heavy atoms can change the masses markedly.", "The moments are held in their order, which a real crystal may have lost at 300 K. Another order, even of nearly the same energy, can halve or double a heavy mass.", "The remaining notes are on the crystal's structure and ground state.", "Without a U, the gap in r²SCAN+rVV10 of a compound with moments on an open d shell can be several times too narrow.", "With spin–orbit coupling a gap in r²SCAN+rVV10 is usually too narrow, so it needn't be nearer the real one than the gap without.", "The magnetic orders were compared without spin–orbit coupling, which is strong on Os, and can change which is lowest.", "r²SCAN+rVV10 can choose the wrong magnetic order, or give one to a crystal that really has none."], "caution": "Some of these results are doubtful; see the notes after them.", "structure": {"cell": {"a": 11.273, "b": 7.244, "c": 5.671, "beta": 100.48}, "sites": [["Tl", "4i", 0.3341, 0, 0.6957], ["Os", "2a", 0, 0, 0], ["Br", "8j", 0.1004, 0.2465, 0.7997], ["F", "4i", 0.1347, 0, 0.2592]], "relaxed_in": "r²SCAN+rVV10", "starting_structure": "a calculated one from the Alexandria database"}, "values": {"electron_mass_mₑ": 11, "electron_masses_by_direction_mₑ": {"at 23° from [101]": 7.2, "along b": 10, "at 14° from [10−1]": 41}, "electron_density_of_states_mass_mₑ": 9.9, "effective_density_of_conduction_states_at_300_K_per_cm3": 7.8e+20, "distance_to_the_next_conduction_band_of_its_spin_eV": 0.0, "hole_mass_mₑ": 3.9, "hole_masses_by_direction_mₑ": {"at 10° from a": 2.8, "along b": 2.9, "at 10° from the normal to the ab plane": 12}, "hole_density_of_states_mass_mₑ": 5.6, "effective_density_of_valence_states_at_300_K_per_cm3": 3.3e+20, "distance_to_the_next_valence_band_of_its_spin_eV": 0.4}, "ground_state": {"method": "r²SCAN+rVV10", "program": "dft", "energy_above_hull_meV_per_atom": 23, "magnetic_order": "antiferromagnetic"}, "notes_on_the_results": {"notes": ["The gap of these bands, 1.01 eV, is well under HSE06's, 2.03, so their edges may be other states than the real ones, or have other shapes.", "The magnetic cell is twice as large as the crystal's primitive cell. That folds the bands, so the next band can be the same one, brought from another wavevector.", "The remaining notes are on the crystal's structure and ground state.", "The crystal's relaxation moved far from the starting structure."], "on_the_method": {"known_error": "We have no test on magnets or on bands as narrow as its electrons' and holes', whose masses depend strongly on the functional, and whose real carriers often hop as small polarons."}}, "run_times": {"this_property": ["r²SCAN+rVV10 single point with band energies, 6 runs (18 atoms, 96 k-points, spin-polarised): from 10 s (bands at 1 k-point) to 79 s (bands at 320 k-points) on 16 vCPUs, summing to 3.8 min.", "BoltzTraP2, band interpolation and Boltzmann transport (18 atoms, 8 bands, 498 irreducible k-points): 4 s on 4 vCPUs (Intel Xeon).", "Together these used 61 vCPU-minutes."]}}